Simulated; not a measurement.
{"material": "Ni₃In with Sb on 2 of 6 In sites", "family": "alloyed compounds of solder joints and wire bonds", "design": {"compound": "Ni3In", "pad_additive": "none", "pad_percent": 50, "solder_additive": "Sb", "solder_percent": 30}, "formula": "Ni9In2Sb", "started_from": "a structure of the plain compound from a list of calculated crystals, which a learned potential may have relaxed", "space_group_of_that_start": "P6_3/mmc", "method": "r²SCAN, at 0 K, with the cell and atoms relaxed and without spin–orbit coupling", "check_against_measurements": {"summary": "For plain compounds the change of volume passed its check against diffraction, where differences between two missed by 1.6 percentage points (root mean square, 106 crystals), or 2.1 for those of Fe and Co (19). So did an additive's effect on it in alloys without Fe or Co, missing by 0.8 in 10 series. The heat was compared with calorimetry on 52 crystals, and on 11 additions, whose effects it missed by 3.7 kJ for each mole of atoms, against a bar of 2.5, and the energy above rivals is unchecked.", "properties": {"change of volume": {"bar": "missed, with an error in an additive's effect of 1.01 percentage points in alloys with Fe or Co, the only ones that missed, against a bar of 1 and 1.7 for predicting no change", "least_change_taken_as_resolved": "2.2 percentage points"}, "heat of reaction": {"bar": "missed, with an error in a change of 11 kJ for each mole of atoms, against a bar of 8 and 27 for predicting no change", "least_change_taken_as_resolved": "11.1 kJ/mol of atoms"}}}, "warnings": "The compound is in the lowest of the ordered structures that were tried, which isn't always the one that is known, and it may form only when hot or under pressure. Most measured compounds of Cu, Ni, Fe and Co give out more heat than is calculated, so a positive heat needn't mean that one doesn't form. The rivals are the elements and a list of binary compounds, calculated in the same way, with no solid solutions or ternary compounds. Phonons aren't tested.", "volume_change_on_forming_from_the_solid_elements_percent": -15.71, "heat_of_formation_kJ_per_mole_of_atoms": -7.74, "energy_above_its_rivals_kJ_per_mole_of_atoms": 3.51, "rivals_lowest_mixture_by_shares_of_the_atoms": {"Ni": 0.5, "NiIn": 0.333, "NiSb": 0.167}, "largest_move_of_an_atom_on_relaxing_angstrom": 0.05, "largest_strain_of_the_cells_shape_percent": 0.5, "passes_the_test_of_stability": true, "test_of_stability": "On relaxing, no atom moves by over 0.6 Å and the cell's shape strains by at most 12%. The crystal also lies at most 5 kJ for each mole of atoms above its rivals, or, if the compound without additives already lies above its own rivals, at most 5 kJ more than that.", "volume_cubic_angstrom_per_atom": 12.559, "density_g_per_cm3": 9.692, "structure_before_relaxing": {"cell_angstrom": [[4.5689, 2.6379, 4.1769], [-4.5689, 2.6379, 4.1769], [0.0, -5.2757, 4.1769]], "symbols": ["In", "In", "Ni", "Ni", "Ni", "Ni", "Ni", "Ni", "In", "Sb", "Ni", "Ni", "Ni", "Ni", "Ni", "Ni", "In", "Sb", "Ni", "Ni", "Ni", "Ni", "Ni", "Ni"], "fractional_positions": [[0.33333, -0.0, 0.66667], [0.5, 0.5, 0.5], [0.15677, 0.33333, 0.5099], [0.5099, 0.15677, 0.33333], [0.33333, 0.5099, 0.15677], [0.67656, 0.16667, 0.65677], [0.32344, 0.34323, 0.83333], [0.5, 0.9901, 0.0099], [0.66667, 0.33333, -0.0], [0.83333, 0.83333, 0.83333], [0.4901, 0.66667, 0.84323], [0.84323, 0.4901, 0.66667], [0.66667, 0.84323, 0.4901], [0.0099, 0.5, 0.9901], [0.65677, 0.67656, 0.16667], [0.83333, 0.32344, 0.34323], [-0.0, 0.66667, 0.33333], [0.16667, 0.16667, 0.16667], [0.82344, 0.0, 0.17656], [0.17656, 0.82344, -0.0], [0.0, 0.17656, 0.82344], [0.34323, 0.83333, 0.32344], [0.9901, 0.0099, 0.5], [0.16667, 0.65677, 0.67656]]}, "structure_after_relaxing": {"cell_angstrom": [[4.5534, 2.6289, 4.1965], [-4.5534, 2.6289, 4.1965], [0.0, -5.2579, 4.1965]], "symbols": ["In", "In", "Ni", "Ni", "Ni", "Ni", "Ni", "Ni", "In", "Sb", "Ni", "Ni", "Ni", "Ni", "Ni", "Ni", "In", "Sb", "Ni", "Ni", "Ni", "Ni", "Ni", "Ni"], "fractional_positions": [[0.33527, 0.0, 0.66473], [0.5, 0.5, 0.5], [0.15678, 0.33106, 0.50935], [0.50935, 0.15678, 0.33106], [0.33106, 0.50935, 0.15678], [0.6779, 0.16521, 0.65846], [0.3221, 0.34154, 0.83479], [0.5, 0.99266, 0.00734], [0.66473, 0.33527, 0.0], [0.83215, 0.83215, 0.83215], [0.49065, 0.66894, 0.84322], [0.84322, 0.49065, 0.66894], [0.66894, 0.84322, 0.49065], [0.00734, 0.5, 0.99266], [0.65846, 0.6779, 0.16521], [0.83479, 0.3221, 0.34154], [-0.0, 0.66473, 0.33527], [0.16785, 0.16785, 0.16785], [0.82883, 0.0, 0.17117], [0.17117, 0.82883, 0.0], [-0.0, 0.17117, 0.82883], [0.34154, 0.83479, 0.3221], [0.99266, 0.00734, 0.5], [0.16521, 0.65846, 0.6779]]}, "additives_sites": "One ordered arrangement, the lowest that the learned potential PET-MAD found on relaxing candidates. It also gave the starting volume.", "moments_from_a_parallel_start_bohr_magnetons": [-0.01, -0.01, 0.14, 0.14, 0.14, 0.13, 0.13, 0.09, -0.01, -0.0, 0.14, 0.14, 0.14, 0.09, 0.13, 0.13, -0.01, -0.0, 0.07, 0.07, 0.07, 0.13, 0.09, 0.13], "unused_percentage": "Where the design's additive is \"none\", nothing is added, and the percentage beside it has no effect.", "run_times": ["search of arrangements with the learned potential PET-MAD (24 atoms): 29 s on 16 vCPUs (AMD EPYC).", "r²SCAN relaxation of the cell, 2 runs (24 atoms): 1,184 to 1,238 s each on 16 vCPUs (Intel Xeon)."]}